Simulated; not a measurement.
{"formula": "Ba3Sr4Ag", "space_group": "P4/mmm", "property": "Bader charges", "method": {"name": "r²SCAN, with Bader's analysis of the density", "program": "our DFT code", "known_error": "In our tests on over 100 crystals, our DFT code's and VASP's mean charges of an element differed by 0.01 e in the median, and by about 0.3 e at most, in perchlorates, where our DFT code's match a calculation with all the electrons."}, "notes": ["Sites are numbered by element in the order of the structure's list, and are given only where an element's atoms differ by 0.05 e or more.", "A Bader charge is not an oxidation state: in a salt it's usually smaller, and in an alloy it also counts how the atoms share the space.", "Our own script averages the atoms' charges, and gives any maximum of the density on a bond between two like atoms of a non-metal or metalloid to those atoms.", "Electrons between the atoms, as in an electride, count as an atom's unless the density has a maximum there."], "caution": "The crystal's structure or ground state is in some doubt; see the notes after the results.", "values": {"mean_charges_e": {"Ba": 0.29, "Sr": 0.21, "Ag": -1.7}, "charges_of_unlike_sites_e": {"Sr1": -0.33, "Sr2": 0.75}, "mean_basin_volumes_Å3": {"Ba": 54.7, "Sr": 51.4, "Ag": 49.3}}, "structure": {"cell": {"a": 4.082, "c": 25.141}, "sites": [["Ba", "1a", 0, 0, 0], ["Ba", "2g", 0, 0, 0.2815], ["Sr", "2h", 0.5, 0.5, 0.1411], ["Sr", "2h", 0.5, 0.5, 0.4252], ["Ag", "1b", 0, 0, 0.5]], "relaxed_in": "r²SCAN", "starting_structure": "a calculated one from the Alexandria database"}, "ground_state": {"method": "r²SCAN", "program": "our DFT code", "energy_above_hull_meV_per_atom": 25, "magnetic_order": "antiferromagnetic"}, "notes_on_the_results": {"notes": ["The remaining notes are on the crystal's structure and ground state.", "Only some starts reach its moments, and DFT often gives such a metal moments that the real one lacks, so this one's may not be real."]}, "run_times": {"this_property": ["Our DFT code, r²SCAN single point with Bader charges, with its SCF unconverged (32 atoms, 84 k-points, spin-polarised): 27 min on 16 vCPUs (AMD EPYC).", "Our DFT code, r²SCAN single point with Bader charges (32 atoms, 84 k-points, spin-polarised): 74 min on 32 vCPUs (Intel Xeon).", "Together these used 47 vCPU-hours."]}}